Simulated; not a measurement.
{"formula": "AgGaO2", "space_group": "R-3m", "property": "relaxed structure and ground state", "method": {"name": "r²SCAN+D3", "program": "dft", "in_general": "The crystal is relaxed with density functional theory in a plane-wave PAW code, using r²SCAN+D3, with spin. That is r²SCAN, a meta-GGA functional, with the D3(BJ) correction for dispersion forces. DFT starts from a learned potential's guess (PET-MAD or PET-OMat) where that lies near the starting structure, and from the starting structure too where the guess goes far. A few collinear magnetic orders are tried wherever a moment survives, and the relaxation keeps the starting symmetry unless such an order lowers it. All this is at 0 K, for perfectly ordered crystals, without zero-point energy, spin–orbit coupling or a Hubbard U. D3 adds an attraction between pairs of atoms, whose strength goes by their elements and their numbers of neighbours. It is used with Becke–Johnson damping and without its three-body term. D4 has one, but its pair terms differ too, since they depend on charges and have other fitted numbers. In the binding between layers, chains or molecules, that difference outweighed the triples in about half of 38 crystals that we compared. For some elements the pairs' strength can change abruptly with the number of neighbours, which put steps of up to 75 meV per atom in the energies of their measured crystals as we scaled the cells. Such steps turned up with Cr, Mn, Fe, Co, Ni, Ge, Mo, Tc, Ru, Pd, In, Sn, W, Re, Tl and Pb, though seldom with some of them."}, "values": {"volume_Å3_per_atom": 11.84, "density_g_per_cm3": 7.35, "formation_energy_eV_per_atom": -1.445, "band_gap_eV": 1.13, "least_direct_gap_eV": 2.37, "magnetic_order": "none"}, "structure": {"cell": {"a": 2.971, "c": 18.585}, "sites": [["Ag", "3a", 0, 0, 0], ["Ga", "3b", 0, 0, 0.5], ["O", "6c", 0, 0, 0.1127]], "relaxed_in": "r²SCAN+D3", "starting_structure": "a calculated one from the Open Quantum Materials Database", "before_relaxation": {"space_group": "R-3m", "cell": {"a": 2.991, "c": 18.741}, "sites": [["Ag", "3a", 0, 0, 0], ["Ga", "3b", 0, 0, 0.5], ["O", "6c", 0, 0, 0.1125]]}}, "notes_on_the_results": {"notes": ["Relaxed AgGaO₂: space group R-3m, 4 atoms in the primitive cell, 11.84 Å³ per atom, 7.35 g/cm³", "Neighbours: Ag has 2 O at 2.09 Å (180° apart) and 6 Ag at 2.97 Å. Ga has 6 O at 1.99 Å [GaO₆ octahedron, angles 83 to 97°]. O has 3 Ga at 1.99 Å and 1 Ag at 2.09 Å. The shortest Ga–Ga distance is 2.97 Å and Ag–Ga 3.54 Å.", "Formation energy: −1.445 eV per atom, from fcc Ag (space group Fm-3m), α-Ga (space group Cmce) and O₂ molecules.", "Magnetism: no moments. No lower state came from starting with parallel or opposed spins.", "Band gap (r²SCAN+D3): 1.13 eV, indirect, from the zone-boundary point k = (0, 0.5, 1) to Γ. The least direct gap is 2.37 eV, at Γ. Here k is in the reciprocal axes of the conventional cell."]}, "run_times": {"this_calculation": ["r²SCAN+D3 single point, 5 runs: from 4 s (4 atoms, 200 k-points, light settings) to 7 s (4 atoms, 800 k-points) on 4 vCPUs (Intel Xeon), summing to 29 s.", "r²SCAN+D3 relaxation (4 atoms, 256 k-points, 6 steps): 7 s on 4 vCPUs (Intel Xeon).", "r²SCAN+D3 single point with band energies, 2 runs (4 atoms, 256 k-points): 4 s (bands at 21 k-points) and 8 s (bands at 150 k-points) on 4 vCPUs.", "s-dftd3, D3 dispersion energies at several volumes (4 atoms): 1 s on 4 vCPUs (Intel Xeon).", "Together these used 3.3 vCPU-minutes."]}}